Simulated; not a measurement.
{"formula": "C14H8Li2O4", "space_group": "P2_1/c", "property": "lattice thermal conductivity", "of": {"temperature_K": 600}, "method": {"name": "the phonons' Boltzmann equation with three-phonon, four-phonon and isotope scattering, and wave-like tunnelling between branches, on forces from r²SCAN+rVV10", "program": "The DFT code, phono3py 4.13 and FourPhonon 1.3, with our own scripts for the force constants", "known_error": "In our tests near 300 K, some in PBEsol, crystals that were too anharmonic for this method or had imaginary modes came out at 0.3 to 4 times the measured value."}, "notes": ["An element's sites are numbered in the order in which the structure lists them.", "Wavevectors q are in the reciprocal axes of the conventional cell.", "The remaining notes are on the crystal's structure and ground state.", "The gap in r²SCAN+rVV10 is typically 20 to 30% too narrow, by our tests."], "caution": "Some of these results are doubtful; see the notes after them.", "structure": {"cell": {"a": 12.675, "b": 5.183, "c": 8.044, "beta": 98.77}, "sites": [["Li", "4e", 0.0103, 0.1095, 0.1515], ["H", "4e", 0.2284, 0.5936, 0.4264], ["H", "4e", 0.2566, 0.2007, 0.2049], ["H", "4e", 0.411, 0.6374, 0.3712], ["H", "4e", 0.4411, 0.1575, 0.1579], ["C", "4e", 0.1209, 0.6071, 0.1117], ["C", "4e", 0.2295, 0.5571, 0.0682], ["C", "4e", 0.2751, 0.74, 0.9737], ["C", "4e", 0.2908, 0.1549, 0.6312], ["C", "4e", 0.3794, 0.7152, 0.9451], ["C", "4e", 0.3959, 0.1774, 0.6043], ["C", "4e", 0.4435, 0.5089, 0.0124], ["O", "4e", 0.0782, 0.6788, 0.5666], ["O", "4e", 0.0785, 0.0571, 0.6971]], "relaxed_in": "r²SCAN+rVV10", "starting_structure": "a measured one from the Crystallography Open Database"}, "values": {"conductivity_W_per_m_K": null}, "ground_state": {"method": "r²SCAN+rVV10", "program": "dft", "energy_above_hull_meV_per_atom": 144, "magnetic_order": "none"}, "notes_on_the_results": {"notes": ["The conductivity isn't settled, since the calculation gives its phonons a mean width of 19.3% of their frequencies, counting none as over 100%, which is too wide for the method, whose limit is 8%. That width may be the method's error, since the crystal has stiff bonds, with phonons up to 3201 cm⁻¹, and where such bonds swing, as in a molecular ion, this method can overstate four-phonon scattering. Without four-phonon scattering, whose calculated rates are unsure once they are so high, the mean width would be 3.9%. The fitted force constants give no imaginary phonon.", "The solution itself came to 2.05 W/(m K), as a mean over directions. That and the figures below may be far off, and count as no values. In our tests, crystals that were too anharmonic mostly came out at 0.4 to 0.9 times their measured conductivities, but CuI at 4 times. The force constants were fitted to the forces in 70 randomly displaced supercells, with Born charges found by perturbation theory with r²SCAN.", "By direction, the solution came to 2.99 W/(m K) along a, 2.12 along b and 1.29 along c, and its principal values are 0.82, 2.12 and 3.21. The lowest lies 17° from the normal to a and b.", "The heat capacity is 2.92 MJ/(m³ K). In displacements as large as classical thermal motion's, the cubic forces are 17% of the harmonic ones. The strongest bonds set that figure, which says little of a loosely held atom. Over all the modes, most of which carry little heat, the phonons' widths are on average 19.3% of their frequencies, and would be 3.9% without four-phonon scattering. Four-phonon collisions make 38% of the scattering of those that carry the heat.", "Half of the heat is carried by phonons below 59 cm⁻¹, and nine tenths below 284, in a spectrum that reaches 3201 and whose widest gap runs from 1645 to 3163. Half is carried by free paths of over 2.3 nm, in modes that hold 0.66% of the heat capacity. Half is carried by phonons that are faster than 2.5 km/s, and half by those that live longer than 0.70 ps. These medians follow whichever modes still carry the heat, so more scattering can raise them. Those figures are of the mean over directions. In the worst one, half of the heat is carried by modes that hold 0.20% of the heat capacity, and the carriers' velocities have a median component that way of 1.5 km/s, and their lifetimes a median of 1.4 ps. In the best, those are 0.48%, 3.0 km/s and 0.55 ps.", "By frequency, in steps of 50 cm⁻¹ from zero, the shares of the heat are 40, 23, 8, 4, 10, 5, 0, 3 and 2%, with 4% above 450. By branch, counted from the lowest at each wavevector, the first 6 carry 11, 23, 13, 5, 2 and 4%, and the other 162 together 41%.", "These are the 8 modes with the largest shares of the heat on this mesh of 63 wavevectors, each with its number of equivalent wavevectors, its frequency, speed and lifetime, and their joint share: branch 2 at q = (0, 1/7, 1/3), ×4, 43 cm⁻¹, 4.8 km/s, 1.9 ps, 11.0%; branch 3 at q = (0, 0, 1/3), ×2, 53 cm⁻¹, 4.5 km/s, 1.7 ps, 6.2%; branch 3 at q = (0, 1/7, 0), ×2, 42 cm⁻¹, 4.3 km/s, 2.4 ps, 4.7%; branch 2 at q = (0, 0, 1/3), ×2, 36 cm⁻¹, 3.4 km/s, 2.1 ps, 4.5%; branch 2 at q = (0, 1/7, 0), ×2, 24 cm⁻¹, 2.6 km/s, 4.8 ps, 3.4%; branch 6 at q = (1/3, 0, 1/3), ×2, 75 cm⁻¹, 6.1 km/s, 0.55 ps, 2.4%; branch 1 at q = (0, 1/7, 0), ×2, 22 cm⁻¹, 2.4 km/s, 3.9 ps, 2.3%; branch 1 at q = (0, 0, 1/3), ×2, 33 cm⁻¹, 2.2 km/s, 2.5 ps, 2.2%. The modes nearest Γ also stand for the longer waves that the mesh misses, so their shares, and those of the lowest frequencies, depend on the mesh. The four-phonon rates are sampled at random, so the lifetime and share of a mode that is scattered mostly that way can be far off.", "It would be 19% higher without four-phonon scattering, the same with one isotope of each element, and the same by relaxation times, which treat every collision as resisting the flow. Tunnelling between modes gives 83% of it, or 1.7 W/(m K), which is left out of the shares of the heat above. Our own correction for the longest sound waves, which phono3py's mesh samples poorly, gives 3% of the conductivity. In grains of 100 nm, whose walls scatter every phonon, it is 2.03 W/(m K), or 99% as much. That includes 1.7 W/(m K) of tunnelling, which was calculated again with the walls' scattering added to the modes' widths. Of the heat in those grains, tunnelling aside, half is carried below 61 cm⁻¹ and nine tenths below 287, and the lowest three branches carry 46%. With tunnelling, the conductivity within such a grain is 2.97 W/(m K) along a, 2.10 along b and 1.28 along c. Tunnelling isn't calculated again for the mean values without four-phonon scattering and with one isotope of each element, but is held at 1.7 W/(m K).", "By the fitted force constants, the lowest optical mode at Γ is 61 cm⁻¹, with 69% of its kinetic energy on C (18% on C5 and 18% on C7) and 22% on O (12% on O1 and 11% on O2); and the lowest mode of the waves that double the cell, at q = (1/2, 0, 0), is 27 cm⁻¹, moving the atoms mostly along c, with 48% of its kinetic energy on O (24% on O2 and 24% on O1), 40% on C (15% on C1) and 10% on Li. Under 40 cm⁻¹ the fit can be off by tens of cm⁻¹, and can hide a weak instability. A mode can be low because its atoms are heavy, so these shares needn't show which atom is held most loosely.", "At 600 K its phonons are strongly damped. Heat then also shifts their frequencies, which is left out, and can change the value by a third or more. The widths and the four-phonon share may be too high, and the conductivity too low, since the crystal has stiff bonds, with phonons up to 3201 cm⁻¹, and where such bonds swing, as in a molecular ion, this method can overstate four-phonon scattering. Hydrogen's zero-point motion is large, and its effect on the force constants is left out. In our test, r²SCAN gave LiH 1.5 times its measured conductivity, and NaH 3 times a pressed pellet's.", "In its harmonic spectrum, by frozen waves, a mode at Γ or on the zone's boundary is too soft, beside the calculation's noise, to be sure of its frequency or that it's real."]}, "run_times": {"this_property": ["Drawing of randomly displaced supercells: 10 s on 4 vCPUs (AMD EPYC).", "r²SCAN+rVV10 single point, 74 runs: from 6 s (168 atoms, 2 k-points) to 47 s (224 atoms, 3 k-points) on 16 vCPUs, summing to 18 min.", "r²SCAN DFPT permittivity and Born charges with their ground state (56 atoms, 18 k-points, further k-points of its own for the field's response): 31 s on 16 vCPUs (AMD EPYC).", "phono3py and FourPhonon, phonon Boltzmann transport with three-phonon scattering and randomly sampled four-phonon processes, after a fit of force constants to given forces (56 atoms, 63 three-phonon q-points): 25 min on 32 vCPUs (AMD EPYC).", "Together these used 18 vCPU-hours."]}}